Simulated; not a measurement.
{"formula": "Sc3ZrFe8", "space_group": "R3m", "property": "magnetic moments under pressure", "method": {"name": "r²SCAN, from cells of slightly less and more volume with the shape and atoms relaxed, at 0 K", "program": "dft", "known_error": "In our tests of r²SCAN on three strongly magnetic metals, the net moment's fall with pressure was within 12% of the measured one in two of them, but three times too small in YFe₂, and in 29 crystals whose d ln m/d ln V was 1 or more, another meta-GGA found no magnetic order in half, and typically differed by a factor of two in the rest."}, "notes": ["The remaining notes are on the crystal's structure and ground state.", "r²SCAN can give a metal moments that are too large, or that the real one lacks, and can choose the wrong order."], "values": {"log_moment_slope_with_log_volume": 0.9, "hydrostatic_bulk_modulus_GPa": 132}, "structure": {"cell": {"a": 4.989, "c": 24.437}, "sites": [["Sc", "3a", 0, 0, 0], ["Sc", "3a", 0, 0, 0.1241], ["Sc", "3a", 0, 0, 0.4981], ["Zr", "3a", 0, 0, 0.6239], ["Fe", "3a", 0, 0, 0.3116], ["Fe", "3a", 0, 0, 0.8115], ["Fe", "9b", 0.1663, 0.8337, 0.8948], ["Fe", "9b", 0.1665, 0.8335, 0.3947]], "relaxed_in": "r²SCAN", "starting_structure": "a calculated one from the Alexandria database"}, "ground_state": {"method": "r²SCAN", "program": "dft", "energy_above_hull_meV_per_atom": 0, "magnetic_order": "ferrimagnetic"}, "notes_on_the_results": {"notes": ["With 2% less and more volume (steps of 0.02 in ln V), and the shape and atoms relaxed, in the same magnetic order, the pressure changes by +2.76 and −2.51 GPa, which is a bulk modulus of 132 GPa. Each 1% of volume changes a by 0.34% and c by 0.33%.", "The integral of the spin density's size, which is 2.19 μB per atom, changes by −1.83% when squeezed and by +1.79% when stretched, so d ln m/d ln V is 0.90. The net moment changes by −0.064 and +0.084 μB per formula unit."]}, "run_times": {"this_property": ["r²SCAN relaxation in a fixed cell, 5 runs (12 atoms, 500 k-points, spin-polarised): from 20 s (1 step) to 51 s (3 steps) on 16 vCPUs (AMD EPYC), summing to 3.0 min."]}}